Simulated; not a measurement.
{"formula": "SrCa2VCl8", "space_group": "P2/m", "property": "magnetic ground state among collinear orders", "method": {"name": "r²SCAN+U+rVV10 (U = 1 eV on V)", "program": "dft", "known_error": "On oxides and halides with a U in our tests, it told rightly whether a magnet has a net moment or is an antiferromagnet in 158 of 184, missed measured ordered moments by 0.3 μB on average, and gave an order to 10 of 11 that really have none. Its competing phases and elements may have used any of our builds. Put on one zero, their energies agreed within 0.13 meV per atom in nine of ten, but about one magnetic run in fifty ended in another state."}, "notes": ["The moments are spins alone, and a site's is that within a sphere whose radius is about 0.4 of its atom's shortest bond.", "In our tests on five chlorides and bromides, the gap in r²SCAN with a U was up to 1.5 eV too narrow."], "caution": "Some of these results are doubtful; see the notes after them.", "values": {"magnetic_order": "antiferromagnetic", "kind_of_order_is_decided_in_this_method": false, "net_moment_μB_per_formula_unit": 0.0, "site_moments_μB": {"V": [2.52, -2.52]}, "list_of_orders": [{"order": "the ground state's order (spins opposed in all of the V–V pairs at 6.12 Å, none at 6.37 Å and all at 8.20 Å)", "energy_meV_per_magnetic_atom": -0.3}, {"order": "spins opposed in all of the V–V pairs at 6.12 Å, all at 6.37 Å and all at 8.20 Å", "energy_meV_per_magnetic_atom": -0.3}, {"order": "spins opposed in all of the V–V pairs at 6.12 Å, none at 6.37 Å and none at 8.20 Å", "energy_meV_per_magnetic_atom": -0.2}, {"order": "spins opposed in all of the V–V pairs at 6.12 Å, all at 6.37 Å and none at 8.20 Å", "energy_meV_per_magnetic_atom": -0.2}, {"order": "parallel spins", "energy_meV_per_magnetic_atom": 0}]}, "structure": {"cell": {"a": 6.116, "b": 8.2, "c": 6.373, "beta": 90.21}, "sites": [["Sr", "1a", 0, 0, 0], ["Ca", "2l", 0.5, 0.2621, 0.5], ["V", "1b", 0, 0.5, 0], ["Cl", "2m", 0.267, 0, 0.6386], ["Cl", "2n", 0.2457, 0.5, 0.6766], ["Cl", "4o", 0.2349, 0.2793, 0.1554]], "relaxed_in": "r²SCAN+U+rVV10 (U = 1 eV on V)", "starting_structure": "a calculated one from the Alexandria database"}, "ground_state": {"method": "r²SCAN+U+rVV10", "program": "dft", "energy_above_hull_meV_per_atom": 50}, "notes_on_the_results": {"notes": ["By their coarse meshes of k-points, the list's energies can be several meV off.", "The lowest orders that were compared lie within 1 meV per magnetic atom of each other, so in this method the crystal would order only below about 10 K, if at all, unless other pairs of spins couple more strongly.", "The magnetic order is undecided, since the lowest states are too close to rank with confidence. One of them has a net moment of 3.0 μB per formula unit, and the values are for another. Spins are opposed in all of the V–V pairs at 6.12 Å and in none at 6.37 Å. The spins form alternating (110) layers, 4.9 Å apart. With its spins parallel, the net moment is 3.00 μB per formula unit, which counts the spin outside the spheres too.", "This is the lowest state found from nine collinear starts. The list's distances and energies, per V, are from rougher runs with fewer k-points, on the structure relaxed from parallel spins. With the full k-points, and relaxed only where that promised a gain, this state lies 0.3 meV per V below parallel spins. Relaxing this order promised next to no gain, so its structure is the one to which the parallel start relaxed. The gap depends on the order: in r²SCAN+U+rVV10 and on the same k-points, another state, with a net moment of 3.0 μB per formula unit, has a gap that is 0.19 eV narrower. The list leaves out further states, from −0.1 up."]}}